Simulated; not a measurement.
{"material": "GeI₂ on MoTe₂", "family": "stacked monolayers of unlike semiconductors", "design": {"first": "MoTe2", "second": "GeI2"}, "what": "The band offsets of one monolayer on another. The barrier for an electron is the second sheet's conduction edge less the first's, and for a hole the first's valence edge less the second's. Where a sheet's two faces are of different elements, the one named last faces the other sheet. A polar sheet's free structure may be given either way up. No sheet's stability was tested. Structures are Cartesian, in Å.", "method": "Each free sheet is relaxed in r²SCAN+rVV10 within its structure type, after a rough relaxation in PBEsol. Its band edges against the vacuum are HSE06's, with r²SCAN's shift by spin–orbit coupling. A slightly strained common cell, relaxed in r²SCAN+rVV10, adds the dipole that joining makes. It stands for a twisted or incommensurate stack, on which the spacing and binding depend. The sheets' mixing of states and screening of each other are left out, as are excitons, and an alloy is one ordered cell. All is in VASP, without spin polarisation.", "check_against_measurements": {"summary": "No barrier for electrons was scored against a measurement in this family. Five between dichalcogenides of Mo, W or Pt were missed by 0.07 eV on average (Baranowski 2017, Li 2021, Catanzaro 2023, Zhao 2024, Zhang 2025). The one that was found for another sheet, from MoS₂ into BN, is converted from two measurements for holes that disagree (Xing 2020, Huberich 2026), and the calculation is 1.3 eV under their mean. The barrier for holes failed its check, mostly through doubtful measurements that it missed by up to 2.8 eV, as from WSe₂ into SnS₂ (Zribi 2019). It was 0.4 to 0.5 eV too small into BN from three dichalcogenides (Ulstrup 2019, Sushko 2020, Magorrian 2022), and 0.4 too large from MoSe₂ into PbI₂ (Xiao 2020). From WS₂ into GaS it is 0.97 eV, against 0.58 for stoichiometric GaS and 0.92 for a sulphur-poor film (Lu 2021). The least change below is a guess from those misses. No binding energy was checked.", "properties": {"barrier for electrons": {"bar": "unchecked", "least_change_taken_as_resolved": "0.6 eV"}}, "failed": {"barrier for holes": "an error in a change of 1.12 eV, against a bar of 0.35 and 1.07 for predicting no change, mostly through three doubtful measurements among nine"}}, "caution": "Some of these results are doubtful; see the notes after them.", "first": {"name": "MoTe2", "formula": "MoTe2", "structure_type": "trigonal prisms, like MoS₂", "edges_against_the_facing_vacuum_eV": {"r2SCAN": {"valence": -5.036, "conduction": -3.867}, "HSE06": {"valence": -5.216, "conduction": -3.713}, "HSE06_with_spin_orbit_shift": {"valence": -5.084, "conduction": -3.716}}, "edges_in_this_cell's_zone": ["K", "K"], "gap_eV": 1.367, "least_direct_gap_eV": 1.367, "vacuum_rise_from_far_to_facing_side_eV": 0.0, "before_relaxing": {"symbols": ["Te", "Mo", "Te"], "cell": [[3.5894, 0.0, 0.0], [-1.7947, 3.108512, 0.0], [0.0, 0.0, 17.58497]], "positions": [[0.0, 2.072341, 7.0], [0.0, 0.0, 8.792485], [0.0, 2.072341, 10.58497]]}, "relaxed": {"symbols": ["Te", "Mo", "Te"], "cell": [[3.542262, 0.0, 0.0], [-1.771131, 3.067689, 0.0], [0.0, 0.0, 17.591053]], "positions": [[-0.0, 2.045126, 7.0], [-0.0, 0.0, 8.795526], [-0.0, 2.045126, 10.591053]]}}, "second": {"name": "GeI2", "formula": "GeI2", "structure_type": "octahedra, like CdI₂", "edges_against_the_facing_vacuum_eV": {"r2SCAN": {"valence": -6.037, "conduction": -3.591}, "HSE06": {"valence": -6.323, "conduction": -3.517}, "HSE06_with_spin_orbit_shift": {"valence": -6.225, "conduction": -3.56}}, "edges_in_this_cell's_zone": ["0.31 Å⁻¹ from Γ", "Γ"], "gap_eV": 2.665, "least_direct_gap_eV": 3.06, "vacuum_rise_from_far_to_facing_side_eV": -0.0, "before_relaxing": {"symbols": ["I", "Ge", "I"], "cell": [[3.7037, 0.0, 0.0], [-1.85185, 3.207498, 0.0], [0.0, 0.0, 16.922763]], "positions": [[-0.0, 2.138332, 7.0], [0.0, 0.0, 8.461381], [1.85185, 1.069166, 9.922763]]}, "relaxed": {"symbols": ["I", "Ge", "I"], "cell": [[4.22701, 0.0, 0.0], [-2.113505, 3.660698, 0.0], [0.0, 0.0, 17.496438]], "positions": [[-0.0, 2.440465, 7.0], [-0.0, 0.0, 8.748219], [2.113505, 1.220233, 10.496438]]}}, "alignment": "type I, with both carriers lowest in MoTe₂", "barriers_from_first_into_second_eV": {"electron": 0.1, "hole": 1.197}, "stack": {"principal_strains": [[0.0169, 0.0169], [-0.016, -0.016]], "spacing_A": 3.796, "rigid_binding_meV_per_A2": 13.14, "rise_of_second_sheet_by_the_dipole_eV": -0.056, "before_relaxing": {"symbols": ["Te", "Mo", "Te", "Te", "Mo", "Te", "Te", "Mo", "Te", "Te", "Mo", "Te", "I", "Ge", "I", "I", "Ge", "I", "I", "Ge", "I"], "cell": [[7.203934, 0.0, 0.0], [-3.601967, 6.23879, 0.0], [0.0, 0.0, 24.714491]], "positions": [[-0.0, 2.079597, 7.0], [0.0, 0.0, 8.795526], [-0.0, 2.079597, 10.591053], [-1.800983, 5.198991, 7.0], [-1.800983, 3.119395, 8.795526], [-1.800983, 5.198991, 10.591053], [3.601967, 2.079597, 7.0], [3.601967, 0.0, 8.795526], [3.601967, 2.079597, 10.591053], [1.800983, 5.198991, 7.0], [1.800983, 3.119395, 8.795526], [1.800983, 5.198991, 10.591053], [2.711311, 0.17, 17.714491], [3.911967, 2.249597, 15.966272], [1.510655, 2.249596, 14.218053], [-0.890655, 2.249597, 17.714491], [0.31, 4.329193, 15.966272], [-2.091311, 4.329193, 14.218053], [2.711311, 4.329193, 17.714491], [0.31, 0.17, 15.966272], [5.112622, 0.17, 14.218053]]}, "relaxed": {"symbols": ["Te", "Mo", "Te", "Te", "Mo", "Te", "Te", "Mo", "Te", "Te", "Mo", "Te", "I", "Ge", "I", "I", "Ge", "I", "I", "Ge", "I"], "cell": [[7.203934, 0.0, 0.0], [-3.601967, 6.23879, 0.0], [0.0, 0.0, 24.902205]], "positions": [[-0.001703, 2.080105, 7.000359], [-0.002662, 0.00136, 8.772708], [-0.008142, 2.079005, 10.552616], [-1.800098, 5.200387, 7.0], [-1.803222, 3.120844, 8.775395], [-1.797667, 5.208974, 10.540499], [3.602235, 2.080088, 7.000597], [3.60727, 0.00312, 8.773932], [3.604482, 2.080115, 10.558404], [1.801168, 5.195863, 7.000086], [1.800365, 3.112888, 8.776542], [1.803427, 5.188946, 10.547389], [2.707708, 0.165108, 17.902205], [3.91273, 2.248225, 16.120914], [1.519544, 2.252378, 14.338798], [-0.885778, 2.249085, 17.900566], [0.310188, 4.330814, 16.128997], [-2.09647, 4.313276, 14.353354], [2.709916, 4.333695, 17.900882], [0.310667, 0.172572, 16.131109], [5.107845, 0.182665, 14.343884]]}}, "notes_on_the_results": {"warnings": ["One barrier is too near zero for this method to settle the type of alignment."]}, "run_times": ["r²SCAN+rVV10 relaxation of a free sheet in VASP, on 9×9 k-points (3 atoms): 271 s on 16 vCPUs (Intel Xeon).", "r²SCAN and HSE06 bands of a free sheet in VASP, on 18×18 k-points (3 atoms): 262 s on 16 vCPUs (Intel Xeon).", "r²SCAN bands of a free sheet with spin–orbit coupling in VASP, on 36×36 k-points (3 atoms): 440 s on 16 vCPUs (Intel Xeon).", "r²SCAN+rVV10 relaxation of a free sheet in VASP, on 8×8 k-points (3 atoms): 462 s on 16 vCPUs (AMD EPYC).", "r²SCAN and HSE06 bands of a free sheet in VASP, on 12×12 k-points (3 atoms): 121 s on 16 vCPUs (AMD EPYC).", "r²SCAN bands of a free sheet with spin–orbit coupling in VASP, on 24×24 k-points (3 atoms): 313 s on 16 vCPUs (AMD EPYC).", "r²SCAN+rVV10 search for the stack's spacing in VASP, on 3×3 k-points (21 atoms): 607 s on 16 vCPUs (Intel Xeon).", "r²SCAN+rVV10 relaxation of the stack in VASP, on 3×3 k-points (21 atoms): 803 s on 16 vCPUs (AMD EPYC).", "r²SCAN+rVV10 energy and dipole of the stack in VASP, on 3×3 k-points (21 atoms): 402 s on 16 vCPUs (Intel Xeon).", "r²SCAN+rVV10 energy and dipole of the stack's lower sheet in VASP, on 3×3 k-points (12 atoms): 230 s on 16 vCPUs (AMD EPYC).", "r²SCAN+rVV10 energy and dipole of the stack's upper sheet in VASP, on 3×3 k-points (9 atoms): 173 s on 16 vCPUs (Intel Xeon)."]}